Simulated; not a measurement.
{"formula": "ZnSnAsP", "space_group": "R3m", "property": "effective masses", "method": {"name": "r²SCAN without spin–orbit coupling or phonons, as the bare bands' conductivity masses, averaged over each edge's carriers at 300 K", "program": "The DFT code and BoltzTraP2 26.3.1"}, "notes": ["A carrier's mass is the harmonic mean over directions.", "The distance to the next band is the least at one k-point, among the states within 0.1 eV of the edge.", "A density-of-states mass gives the effective density of states at 300 K, and can lie under the conductivity mass where a band isn't parabolic.", "Spin–orbit coupling on its heavy atoms can change the masses markedly.", "Spin–orbit coupling splits a degenerate valence top, and can make the holes' density-of-states mass lighter.", "The remaining notes are on the crystal's structure and ground state.", "The ground state's two gaps alone don't show whether spin–orbit coupling has inverted the bands."], "caution": "Some of these results are doubtful; see the notes after them.", "values": {"electron_mass_mₑ": 0.076, "electron_masses_by_direction_mₑ": {"in the ab plane": 0.066, "along c": 0.11}, "electron_density_of_states_mass_mₑ": 0.067, "effective_density_of_conduction_states_at_300_K_per_cm3": 4.4e+17, "conduction_bottom_at": "Γ", "distance_to_the_next_conduction_band_eV": 1.75, "hole_mass_mₑ": 0.35, "hole_masses_by_direction_mₑ": {"in the ab plane": 0.26, "along c": 1.1}, "hole_density_of_states_mass_mₑ": 0.9, "effective_density_of_valence_states_at_300_K_per_cm3": 2.1e+19, "valence_top_at": "Γ", "distance_to_the_next_valence_band_eV": 0.0}, "structure": {"cell": {"a": 4.062, "c": 20.121}, "sites": [["Zn", "3a", 0, 0, 0], ["Sn", "3a", 0, 0, 0.4767], ["As", "3a", 0, 0, 0.8699], ["P", "3a", 0, 0, 0.3538]], "relaxed_in": "r²SCAN", "starting_structure": "a calculated one from the Alexandria database"}, "ground_state": {"method": "r²SCAN", "program": "dft", "energy_above_hull_meV_per_atom": 39, "magnetic_order": "none"}, "notes_on_the_results": {"notes": ["Two bands meet at the valence top.", "The gap of these bands, 0.24 eV, is well under HSE06's with spin–orbit coupling, 0.55, so a light band's mass is probably too light.", "The remaining notes are on the crystal's structure and ground state.", "In r²SCAN, a gap as narrow as this crystal's is often half the real one, or less."], "on_the_method": {"known_error": "These bands' gap is far from HSE06's, which our tests don't cover, and a light band's mass can then be off by a factor of two or more."}}, "run_times": {"this_property": ["r²SCAN single point with band energies, 6 runs (4 atoms, 256 k-points): from 9 s (bands at 58 k-points) to 12 s (bands at 257 k-points) on 4 vCPUs (AMD EPYC), summing to 62 s.", "BoltzTraP2, band interpolation and Boltzmann transport (4 atoms, 3 bands, 678 irreducible k-points): 31 s on 4 vCPUs (Intel Xeon).", "Together these used 6.2 vCPU-minutes."]}}